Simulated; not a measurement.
{"formula": "Ca4SbTe2I", "space_group": "I4/mmm", "property": "Mössbauer parameters", "of": {"nucleus": "121Sb"}, "method": {"name": "r²SCAN+rVV10", "program": "dft", "known_error": "In our tests its isomer shifts missed 16 measured ones by 0.5 mm/s on average, and its quadrupole couplings missed 83 measured ones of various elements, three of them Sb's, by 10% in the median."}, "notes": ["The parameters are for atoms at rest. Velocities are for the γ ray of 37.13 keV. The coupling is eQVzz, for the ground level's tabulated quadrupole moment Q of −543 mb (Stone, IAEA, INDC(NDS)-0833, 2021).", "The isomer shift is against InSb, from the density at the nucleus by a straight line that is fitted to the measured shifts of 16 sites. In our tests that line put InSb itself at +0.47 mm/s, and not at zero. How well it ranks similar crystals hasn't been tested.", "Spin–orbit coupling is left out, which can move the gradients at and beside Sb, Te and I. In our tests it moved some heavy elements' by next to nothing, and Bi's in Bi₂Se₃ by over half.", "The remaining notes are on the crystal's structure and ground state.", "The gap in r²SCAN+rVV10 is typically 20 to 30% too narrow, by our tests.", "With spin–orbit coupling a gap in r²SCAN+rVV10 is usually too narrow, so it needn't be nearer the real one than the gap without."], "values": {"sites": {"Sb": {"isomer_shift_mm_per_s": 1.64, "quadrupole_coupling_mm_per_s": 3.28, "Vzz_1e21_V_per_m2": -7.49, "asymmetry": 0, "Vzz_axis": "along c (towards a neighbouring Ca)"}}}, "structure": {"cell": {"a": 6.35, "c": 12.904}, "sites": [["Ca", "4c", 0, 0.5, 0], ["Ca", "4e", 0, 0, 0.234], ["Sb", "2a", 0, 0, 0], ["Te", "4d", 0, 0.5, 0.25], ["I", "2b", 0, 0, 0.5]], "relaxed_in": "r²SCAN+rVV10", "starting_structure": "a calculated one from the Alexandria database"}, "ground_state": {"method": "r²SCAN+rVV10", "program": "dft", "energy_above_hull_meV_per_atom": 14, "magnetic_order": "none"}, "notes_on_the_results": {"notes": ["By Löwdin's projections, Sb's valence shell holds 1.58 s and 4.38 p electrons, of which the p orbital along the axis of Vzz holds 1.47 electrons, and the two across it 1.45 each on average. These counts move charge from anions to cations, so they compare only between sites with like neighbours, and to about 0.03 electron. In our tests an imbalance of under 0.2 electron followed the gradient poorly. In a few test crystals an s electron was worth about −19 mm/s of shift, and a p electron +1."]}, "run_times": {"this_property": ["r²SCAN+rVV10 single point with electric field gradients (8 atoms, 147 k-points): 35 s on 4 vCPUs (Intel Xeon).", "r²SCAN+rVV10 single point (8 atoms, 147 k-points): 29 s on 4 vCPUs (Intel Xeon).", "Together these used 4.3 vCPU-minutes."]}}